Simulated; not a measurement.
{"formula": "ZnBe3Se4", "space_group": "P-43m", "property": "point defect", "of": {"defect": "Zn on Se's site"}, "method": {"name": "HSE06 supercell at one k-point, with the atoms held where r²SCAN left them after a search in PBEsol, and corrected for its size", "program": "VASP 6.6.1, with our DFT code for the band gap and the permittivities, and pydefect 0.10.1 for the correction", "known_error": "This sort of defect wasn't checked systematically, but donors' levels deeper than 0.1 eV were 0.3 eV from measured ones on average, and anion vacancies' 0.5 eV."}, "notes": ["Only the nearest neighbours are listed, so longer bonds may be left out.", "The remaining notes are on the crystal's structure and ground state.", "The gap in r²SCAN is typically 20 to 30% too narrow, by our tests."], "caution": "Some of these results are doubtful; see the notes after them.", "values": {"host_band_gap_eV": 3.56, "stable_charges": [2, 1, 0, -1, -2], "transition_levels": [{"charges": "+2/+1", "above_valence_band_eV": 1.48, "below_conduction_band_eV": 2.08}, {"charges": "+1/0", "above_valence_band_eV": 2.14, "below_conduction_band_eV": 1.42}, {"charges": "0/-1", "above_valence_band_eV": 2.47, "below_conduction_band_eV": 1.09}, {"charges": "-1/-2", "above_valence_band_eV": 3.5, "below_conduction_band_eV": 0.06}]}, "structure": {"cell": {"a": 5.293}, "sites": [["Zn", "1a", 0, 0, 0], ["Be", "3c", 0, 0.5, 0.5], ["Se", "4e", 0.2618, 0.2618, 0.2618]], "relaxed_in": "r²SCAN", "starting_structure": "a calculated one, made by putting other elements into a structure from the Materials Project or the Crystallography Open Database and relaxing it with the learned potential PET-OMat"}, "ground_state": {"method": "r²SCAN", "program": "our DFT code", "energy_above_hull_meV_per_atom": 25, "magnetic_order": "none"}, "notes_on_the_results": {"notes": ["Charges from +2 to −4 were calculated, in a supercell of 64 atoms whose images lie 10.6 Å apart. There, at one mean-value k-point, away from Γ, VASP relaxed 23 defect structures with PBEsol, and then, with r²SCAN, the best at each charge that the defect held. A relaxation stops, often at its first step in the second functional, once it is predicted to gain under 4 meV more in the first or 8 meV in the second, and that gain is counted. One that runs out of steps may have up to 50 meV left. The size correction (after Kumagai and Oba) uses a static permittivity of 8.1.", "VASP then ran HSE06 on five of the defect's structures and on the perfect cell, with the atoms held. Those are the states that were stable in r²SCAN or might become so, and the hybrid hasn't tested any other charge. The valence-band top is the perfect cell's highest level, moved by r²SCAN's step from its k-point to the true top, and the gap of 3.6 eV is HSE06's by our DFT code.", "As the Fermi level rises through the gap, the defect's charge goes from +2 to +1, then 0, then −1, then −2. (+2/+1) lies 1.48 eV above the valence-band top and 2.08 eV below the conduction-band bottom. (+1/0) lies 2.14 eV above the valence-band top and 1.42 eV below the conduction-band bottom. (0/−1) lies 2.47 eV above the valence-band top and 1.09 eV below the conduction-band bottom. (−1/−2) lies 3.50 eV above the valence-band top and 0.06 eV below the conduction-band bottom.", "Counting from the valence-band top, the study from r²SCAN's energies, in the same gap, has (+2/+1) at 1.36 eV; (+1/0) at 2.08 eV; (0/−1) at 2.36 eV; (−1/−2) at 3.47 eV.", "At a charge of −2, it has 3 Be at 2.15 to 2.47 Å and 1 Zn at 2.31 Å, where Se had 3 Be at 2.26 Å and 1 Zn at 2.40 Å, and lies 0.5 Å off the site, and one Zn atom has moved 1.2 Å off its site. At a charge of −1, with one unpaired electron and 76% of the atoms' spin on two Be and one Zn, it has 3 Be at 2.21 to 2.49 Å and 1 Zn at 2.37 Å, where Se had 3 Be at 2.26 Å and 1 Zn at 2.40 Å, and lies 0.4 Å off the site, and one Zn atom has moved 1.2 Å off its site. At a charge of 0, it has 3 Be at 2.21 to 2.62 Å and 1 Zn at 2.38 Å, where Se had 3 Be at 2.26 Å and 1 Zn at 2.40 Å, and lies 0.4 Å off the site, and one Zn atom has moved 1.1 Å off its site. At a charge of +1, with one unpaired electron and 61% of the atoms' spin on one Be and one Zn, it has 3 Be at 2.31 to 2.66 Å and 1 Zn at 2.56 Å, where Se had 3 Be at 2.26 Å and 1 Zn at 2.40 Å, and lies 0.3 Å off the site. At a charge of +2, it has 3 Be at 2.63 to 2.82 Å and 1 Zn at 2.67 Å, where Se had 3 Be at 2.26 Å and 1 Zn at 2.40 Å, and lies 0.3 Å off the site.", "That near the conduction-band bottom, and at so high a charge, (−1/−2) may not lie in the gap at all, given the error of the correction for the cell's size.", "HSE06 often makes so wide a gap too narrow, by a few tenths of an eV or, in the widest, by over 2 eV, so levels may lie further from one edge or both than is given, and one just inside the true gap may be missed."]}, "run_times": {"this_property": ["Our DFT code, r²SCAN single point (8 atoms, 54 k-points): 6 s on 4 vCPUs (AMD EPYC).", "Our DFT code, HSE06 single point (8 atoms, 32 k-points): 10 s on 16 vCPUs (AMD EPYC).", "Our DFT code, r²SCAN single point with band energies (8 atoms, 128 k-points, bands at 4 k-points): 9 s on 4 vCPUs (AMD EPYC).", "Our DFT code, r²SCAN DFPT Γ-point phonons, permittivity and Born charges with their ground state (8 atoms, 54 k-points, further k-points of its own for the field's response): 44 s on 4 vCPUs (AMD EPYC).", "pydefect, finite-size charge corrections, 29 runs: 2 to 6 s each on 4 vCPUs, summing to 86 s.", "Its runs, timed or not, include those on the perfect crystal, and the semilocal search for the defect's structures."]}}